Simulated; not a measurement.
{"formula": "BaMgAg2In", "space_group": "I-4m2", "property": "Bader charges", "method": {"name": "r²SCAN, with Bader's analysis of the density", "program": "our DFT code", "known_error": "In our tests on over 100 crystals, our DFT code's and VASP's mean charges of an element differed by 0.01 e in the median, and by about 0.3 e at most, in perchlorates, where our DFT code's match a calculation with all the electrons."}, "notes": ["A Bader charge is not an oxidation state: in a salt it's usually smaller, and in an alloy it also counts how the atoms share the space.", "Our own script averages the atoms' charges, and gives any maximum of the density on a bond between two like atoms of a non-metal or metalloid to those atoms.", "Electrons between the atoms, as in an electride, count as an atom's unless the density has a maximum there."], "values": {"mean_charges_e": {"Ba": 1.26, "Mg": 1.33, "Ag": -1.12, "In": -0.35}, "mean_basin_volumes_Å3": {"Ba": 28.8, "Mg": 9.8, "Ag": 32.0, "In": 30.4}}, "structure": {"cell": {"a": 4.601, "c": 12.572}, "sites": [["Ba", "2a", 0, 0, 0], ["Mg", "2c", 0, 0.5, 0.25], ["Ag", "4e", 0, 0, 0.3857], ["In", "2d", 0, 0.5, 0.75]], "relaxed_in": "r²SCAN", "starting_structure": "a calculated one from the Alexandria database"}, "ground_state": {"method": "r²SCAN", "program": "our DFT code", "energy_above_hull_meV_per_atom": 77, "magnetic_order": "none"}, "run_times": {"this_property": ["Our DFT code, r²SCAN single point with Bader charges (5 atoms, 800 k-points): 20 s on 4 vCPUs (AMD EPYC)."]}}